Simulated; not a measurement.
{"formula": "LaMgPd", "space_group": "P-62m", "property": "electric field gradients and quadrupole couplings", "method": {"name": "r²SCAN", "program": "dft", "known_error": "In our tests on 74 crystals, 83 quadrupole couplings of various elements lay typically 10% from the measured ones, and within 25% four times in five, though small ones can be far off."}, "notes": ["The gradients are for atoms at rest. Vzz is the tensor's principal value of largest size. A coupling is the size of eQVzz/h, for the isotope's tabulated quadrupole moment Q (Stone, IAEA, INDC(NDS)-0833, 2021). A site's number counts its element's sites in the structure's order."], "caution": "Some of these results are doubtful; see the notes after them.", "values": {"sites": {"La": {"Vzz_1e21_V_per_m2": 1.97, "asymmetry": 0.6, "Vzz_axis": "at right angles to c", "isotope": "139La", "quadrupole_coupling_size_MHz": 9.81, "highest_NQR_line_MHz": 2.02}, "Mg": {"Vzz_1e21_V_per_m2": 0.53, "asymmetry": 0.27, "isotope": "25Mg", "quadrupole_coupling_size_MHz": 2.54, "highest_NQR_line_MHz": 0.751}, "Pd1": {"Vzz_1e21_V_per_m2": null}, "Pd2": {"Vzz_1e21_V_per_m2": null}}}, "structure": {"cell": {"a": 7.764, "c": 4.145}, "sites": [["La", "3f", 0.4182, 0, 0], ["Mg", "3g", 0.7673, 0, 0.5], ["Pd", "1a", 0, 0, 0], ["Pd", "2d", "1/3", "2/3", 0.5]], "relaxed_in": "r²SCAN", "starting_structure": "a calculated one from the Materials Project"}, "ground_state": {"method": "r²SCAN", "program": "dft", "energy_above_hull_meV_per_atom": 0, "magnetic_order": "none"}, "notes_on_the_results": {"notes": ["In 10²¹ V/m², Vzz comes out as +2.65 (asymmetry 0.00) at Pd1 and +10.2 (asymmetry 0.00) at Pd2. That isn't given as a value, since it's what is left of large parts that cancel, on which our codes have disagreed.", "At Mg, a coarser mesh of k-points may change the gradient by up to a quarter, or by 0.04 × 10²¹ V/m² where it is small.", "The remaining notes are on the crystal's structure and ground state.", "An estimate puts this formula's other structure higher. It rests on a stored DFT result in the DFT code's r²SCAN+rVV10, shifted by a fit to the scale of the DFT code's r²SCAN. Only the shift depends on a structure that a learned potential relaxed."]}, "run_times": {"this_property": ["r²SCAN single point with electric field gradients (9 atoms, 2,420 k-points): 31 s on 16 vCPUs (Intel Xeon).", "r²SCAN single point with electric field gradients (9 atoms, 960 k-points): 20 s on 4 vCPUs (AMD EPYC).", "Together these used 9.6 vCPU-minutes."]}}